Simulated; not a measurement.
{"formula": "As3SI7", "space_group": "Cm", "property": "orbital make-up of the electronic states", "method": {"name": "r²SCAN+rVV10, with Löwdin's projections of the states", "program": "our DFT code", "known_error": "In our tests on 61 crystals, our DFT code and VASP agreed within 0.05 eV on a centre and 1 point on a share nine times in ten, but another choice of orbitals often changes a share by 10 to 60% of itself, and typically moves a centre by 0.1 eV, or by 0.3 for an early metal's d and 0.7 for a metal's p."}, "notes": ["Our DFT code projects the states on free atoms' orbitals, made orthogonal by Löwdin's method, and our own script averages over energy, so counts and shares are approximate.", "A shell's centre is the mean energy of the middle 80% of its filled states, over all its element's atoms, and its marks are the means around their 10% and 90% points. Its count includes its share of the bonds, so a formally empty shell has one too.", "Energies are from the valence-band top, and states are counted down to −17 eV. A shell may have gaps between its marks, so its centre is a mean and needn't be a level. Weight in a distant band can pull a mark far out, and the centre too.", "The shares of the highest filled and the lowest empty state are means over any states that are degenerate with them. Those within 0.3 eV can differ, since a flatter band nearby can outweigh that state.", "The rest of the states lies in shells that aren't named, such as most elements' outer s, or in no orbital, as between the atoms.", "These states are calculated without spin–orbit coupling, which would split I 5p.", "The remaining notes are on the crystal's structure and ground state.", "The gap of a halide in r²SCAN+rVV10 is typically 25 to 35% too narrow, by our tests.", "With spin–orbit coupling a gap in r²SCAN+rVV10 is usually too narrow, so it needn't be nearer the real one than the gap without."], "values": {"filled_shells": {"As 4s": {"electrons_per_atom": 1.9, "centre_eV": -10.09, "lower_mark_eV": -14.0, "upper_mark_eV": -2.2}, "As 4p": {"electrons_per_atom": 2.7, "centre_eV": null, "lower_mark_eV": null, "upper_mark_eV": -2.1}, "S 3p": {"electrons_per_atom": 4.4, "centre_eV": -2.84, "lower_mark_eV": null, "upper_mark_eV": -0.8}, "I 5p": {"electrons_per_atom": 5.1, "centre_eV": -1.69, "lower_mark_eV": -4.0, "upper_mark_eV": -0.3}}, "shares_within_0.3_eV_of_the_valence_band_top_percent": {"I 5p": 90, "As 4s": 5, "S 3p": 3, "As 4p": 2, "the rest": 1}, "shares_within_0.3_eV_of_the_conduction_band_bottom_percent": {"As 4p": 56, "I 5p": 31, "S 3p": 3, "As 4s": 1, "the rest": 10}, "shares_of_the_highest_filled_state_percent": {"I 5p": 93, "S 3p": 3, "As 4s": 3, "As 4p": 1, "the rest": 1}, "shares_of_the_lowest_empty_state_percent": {"As 4p": 63, "I 5p": 22, "S 3p": 1, "the rest": 15}}, "structure": {"cell": {"a": 14.296, "b": 8.032, "c": 9.742, "beta": 136.56}, "sites": [["As", "2a", 0, 0, 0], ["As", "4b", 0.2446, 0.2787, 0.9717], ["S", "2a", 0.9012, 0, 0.1625], ["I", "2a", 0.0062, 0, 0.7187], ["I", "2a", 0.4304, 0, 0.2206], ["I", "2a", 0.5184, 0, 0.7256], ["I", "4b", 0.1768, 0.2452, 0.2321], ["I", "4b", 0.2558, 0.2471, 0.7124]], "relaxed_in": "r²SCAN+rVV10", "starting_structure": "a calculated one from the Alexandria database"}, "ground_state": {"method": "r²SCAN+rVV10", "program": "our DFT code", "energy_above_hull_meV_per_atom": 35, "magnetic_order": "none"}, "notes_on_the_results": {"notes": ["Part of As 4p lies far down, among the s bands, which pull its lower mark down to −10.3 eV, and can pull its centre too, which comes out at −4.15 eV, so neither is given as a value.", "Part of S 3p lies far down, among the s bands, which pull its lower mark down to −6.4 eV, so that isn't given as a value."]}, "run_times": {"this_property": ["Our DFT code, r²SCAN+rVV10 single point with density of states (11 atoms, 4×4×4 k-mesh, 9×9×9 k-mesh for the density of states): 2.4 min on 16 vCPUs (Intel Xeon)."]}}